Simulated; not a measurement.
{"formula": "C12H16N6O2", "space_group": "C2/c", "property": "Bader charges", "method": {"name": "r²SCAN+rVV10, with Bader's analysis of the density", "program": "our DFT code", "known_error": "In our tests on over 100 crystals, our DFT code's and VASP's mean charges of an element differed by 0.01 e in the median, and by about 0.3 e at most, in perchlorates, where our DFT code's match a calculation with all the electrons."}, "notes": ["Sites are numbered by element in the order of the structure's list, and are given only where an element's atoms differ by 0.05 e or more.", "A Bader charge is not an oxidation state: in a salt it's usually smaller, and in an alloy it also counts how the atoms share the space.", "Our own script averages the atoms' charges, and gives any maximum of the density on a bond between two like atoms of a non-metal or metalloid to those atoms.", "The remaining notes are on the crystal's structure and ground state.", "In a crystal of molecules, the gap in r²SCAN+rVV10 was typically 35 to 45% narrower than by G₀W₀ in our tests."], "structure": {"cell": {"a": 9.704, "b": 14.099, "c": 10.048, "beta": 109.36}, "sites": [["C", "8f", 0.0391, 0.1099, 0.0779], ["C", "8f", 0.0587, 0.0833, 0.2192], ["C", "8f", 0.1168, 0.1706, 0.6434], ["C", "8f", 0.2022, 0.0608, 0.2963], ["C", "8f", 0.2197, 0.4117, 0.89], ["C", "8f", 0.2224, 0.3085, 0.2926], ["H", "8f", 0.0052, 0.4258, 0.8784], ["H", "8f", 0.0495, 0.234, 0.6358], ["H", "8f", 0.0811, 0.1167, 0.7026], ["H", "8f", 0.13, 0.3907, 0.0436], ["H", "8f", 0.1584, 0.3737, 0.2808], ["H", "8f", 0.1864, 0.2588, 0.3576], ["H", "8f", 0.2016, 0.2759, 0.1892], ["H", "8f", 0.2299, 0.0402, 0.4057], ["O", "8f", 0.095, 0.1356, 0.5027], ["N", "8f", 0.1096, 0.4114, 0.9432], ["N", "8f", 0.146, 0.1123, 0.0237], ["N", "8f", 0.1868, 0.4372, 0.754]], "relaxed_in": "r²SCAN+rVV10", "starting_structure": "a measured one from the Crystallography Open Database"}, "values": {"mean_charges_e": {"C": 0.65, "H": 0.15, "O": -1.16, "N": -1.32}, "charges_of_unlike_sites_e": {"C1": 1.22, "C2": 0.03, "C3": 0.44, "C4": 0.57, "C5": 1.67, "C6": -0.02, "H1": 0.51, "H2": 0.05, "H3": 0.06, "H4": 0.44, "H5": 0.02, "H6": 0.04, "H7": 0.02, "H8": 0.1}, "mean_basin_volumes_Å3": {"C": 7.9, "H": 5.7, "O": 13.2, "N": 16.5}}, "ground_state": {"method": "r²SCAN+rVV10", "program": "our DFT code", "energy_above_hull_meV_per_atom": 168, "magnetic_order": "none"}, "notes_on_the_results": {"notes": ["The basins leave out 4% of the cell, where the density is under 0.001 electrons per bohr³.", "The remaining notes are on the crystal's structure and ground state.", "Its volume ends 5% smaller than in the measured structure from which it began. The calculation leaves out thermal and zero-point expansion."]}, "run_times": {"this_property": ["Our DFT code, r²SCAN+rVV10 single point with Bader charges (72 atoms, 64 k-points): 43 s on 16 vCPUs (Intel Xeon)."]}}